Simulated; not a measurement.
{"formula": "MgNiP2O7", "space_group": "P-1", "property": "magnetic ground state among collinear orders", "method": {"name": "r²SCAN+U (U = 2.4 eV on Ni)", "program": "dft", "known_error": "On oxides and halides with a U in our tests, it told rightly whether a magnet has a net moment or is an antiferromagnet in 158 of 184, missed measured ordered moments by 0.3 μB on average, and gave an order to 10 of 11 that really have none. Its competing phases and elements may have used any of our builds. Put on one zero, their energies agreed within 0.13 meV per atom in nine of ten, but about one magnetic run in fifty ended in another state."}, "notes": ["The moments are spins alone, and a site's is that within a sphere whose radius is about 0.4 of its atom's shortest bond.", "A label such as O7 counts that element's sites, in the structure's order.", "In our tests on oxides of divalent Mn or Ni, the gap in r²SCAN with a U was mostly too narrow, by up to 1.8 eV."], "caution": "Some of these results are doubtful; see the notes after them.", "values": {"magnetic_order": "antiferromagnetic", "kind_of_order_is_decided_in_this_method": true, "net_moment_μB_per_formula_unit": 0.0, "site_moments_μB": {"Ni": [1.71, -1.71], "O7": [0.03, -0.03]}, "list_of_orders": [{"order": "the ground state's order (spins opposed in all of the Ni–Ni pairs at 4.15 Å, none at 4.96 Å, none at 5.06 Å and all at 5.18 Å)", "energy_meV_per_magnetic_atom": -2.3}, {"order": "spins opposed in all of the Ni–Ni pairs at 4.15 Å, none at 4.96 Å, all at 5.06 Å and all at 5.18 Å", "energy_meV_per_magnetic_atom": -2.1}, {"order": "spins opposed in none of the Ni–Ni pairs at 4.15 Å, none at 4.96 Å, none at 5.06 Å and all at 5.18 Å", "energy_meV_per_magnetic_atom": -2.1}, {"order": "spins opposed in none of the Ni–Ni pairs at 4.15 Å, none at 4.96 Å, all at 5.06 Å and all at 5.18 Å", "energy_meV_per_magnetic_atom": -2.1}, {"order": "parallel spins", "energy_meV_per_magnetic_atom": 0}]}, "structure": {"cell": {"a": 5.445, "b": 6.357, "c": 7.289, "alpha": 82.38, "beta": 87.24, "gamma": 71.73}, "sites": [["Mg", "2i", 0.1711, 0.3433, 0.3471], ["Ni", "2i", 0.2419, 0.836, 0.7997], ["P", "2i", 0.2659, 0.8039, 0.3869], ["P", "2i", 0.3126, 0.3131, 0.9065], ["O", "2i", 0.1031, 0.649, 0.431], ["O", "2i", 0.1087, 0.0459, 0.3268], ["O", "2i", 0.1433, 0.5466, 0.8293], ["O", "2i", 0.2009, 0.1301, 0.8843], ["O", "2i", 0.3977, 0.31, 0.1039], ["O", "2i", 0.4236, 0.7215, 0.2087], ["O", "2i", 0.447, 0.7862, 0.5465]], "relaxed_in": "r²SCAN+U (U = 2.4 eV on Ni)", "starting_structure": "a calculated one from the Alexandria database"}, "ground_state": {"method": "r²SCAN+U", "program": "dft", "energy_above_hull_meV_per_atom": 4}, "notes_on_the_results": {"notes": ["By their coarse meshes of k-points, the list's energies can be several meV off.", "Spins are opposed in all of the Ni–Ni pairs at 4.15 Å and in none at 4.96 Å. The spins form (011) layers 1.3 to 3.6 Å apart, two up and two down.", "This is the lowest state found from 17 collinear starts. The list's distances and energies, per Ni, are from rougher runs with fewer k-points, on the structure relaxed from parallel spins. With the full k-points, and relaxed only where that promised a gain, this state lies 2.3 meV per Ni below parallel spins. Relaxing this order promised next to no gain, so its structure is the one to which the parallel start relaxed. The list leaves out further states, from −1.4 up."]}}